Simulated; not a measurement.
{"formula": "Zn2P2S6", "space_group": "R-3", "property": "electric field gradients and quadrupole couplings", "method": {"name": "r²SCAN+rVV10", "program": "dft", "known_error": "In our tests on 74 crystals, 83 quadrupole couplings of various elements lay typically 10% from the measured ones, and within 25% four times in five, though small ones can be far off."}, "notes": ["The gradients are for atoms at rest. Vzz is the tensor's principal value of largest size. A coupling is the size of eQVzz/h, for the isotope's tabulated quadrupole moment Q (Stone, IAEA, INDC(NDS)-0833, 2021).", "The remaining notes are on the crystal's structure and ground state.", "The gap in r²SCAN+rVV10 is typically 20 to 30% too narrow, by our tests."], "values": {"sites": {"Zn": {"Vzz_1e21_V_per_m2": -1.08, "asymmetry": 0.0, "Vzz_axis": "along c", "isotope": "67Zn", "quadrupole_coupling_size_MHz": 3.2, "highest_NQR_line_MHz": 0.959}, "P": {"Vzz_1e21_V_per_m2": -0.99, "asymmetry": 0.0}, "S": {"Vzz_1e21_V_per_m2": 17.4, "asymmetry": 0.09, "isotope": "33S", "quadrupole_coupling_size_MHz": 29.2, "highest_NQR_line_MHz": 14.6}}}, "structure": {"cell": {"a": 5.946, "c": 19.301}, "sites": [["Zn", "6c", 0, 0, 0.167], ["P", "6c", 0, 0, 0.4431], ["S", "18f", 0.0009, 0.3315, 0.5827]], "relaxed_in": "r²SCAN+rVV10", "starting_structure": "a calculated one from the Open Quantum Materials Database"}, "ground_state": {"method": "r²SCAN+rVV10", "program": "dft", "energy_above_hull_meV_per_atom": 0, "magnetic_order": "none"}, "run_times": {"this_property": ["r²SCAN+rVV10 single point with electric field gradients (10 atoms, 200 k-points): 14 s on 4 vCPUs (AMD EPYC)."]}}